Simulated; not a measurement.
{"formula": "Rh2S3", "space_group": "Pbcn", "property": "relaxed structure and ground state", "method": {"name": "revPBE", "program": "dft", "in_general": "The crystal is relaxed with density functional theory in a plane-wave PAW code, using revPBE, a GGA functional, with spin. DFT starts from a learned potential's guess (PET-MAD or PET-OMat) where that lies near the starting structure, and from the starting structure too where the guess goes far. A few collinear magnetic orders are tried wherever a moment survives, and the relaxation keeps the starting symmetry unless such an order lowers it. All this is at 0 K, for perfectly ordered crystals, without zero-point energy, spin–orbit coupling, a Hubbard U or long-range dispersion forces."}, "values": {"volume_Å3_per_atom": 16.17, "density_g_per_cm3": 6.2, "formation_energy_eV_per_atom": -0.397, "band_gap_eV": 0.19, "least_direct_gap_eV": 0.19, "magnetic_order": "none"}, "structure": {"cell": {"a": 8.583, "b": 6.064, "c": 6.213}, "sites": [["Rh", "8d", 0.1067, 0.2486, 0.0322], ["S", "4c", 0, 0.5466, 0.25], ["S", "8d", 0.151, 0.1095, 0.3932]], "relaxed_in": "revPBE", "starting_structure": "a measured one from the Crystallography Open Database", "before_relaxation": {"space_group": "Pbcn", "cell": {"a": 8.462, "b": 5.985, "c": 6.138}, "sites": [["Rh", "8d", 0.1065, 0.2483, 0.0338], ["S", "4c", 0, 0.5475, 0.25], ["S", "8d", 0.1518, 0.1094, 0.393]]}}, "measured": ["Measured at an unlisted temperature: a = 8.462 Å, b = 5.985 Å and c = 6.138 Å (Parthé et al., Acta Crystallographica, 1967; COD 9007492). The relaxed volume is 4.0% larger. In the measured cell, the relaxed fractional coordinates put every atom within 0.01 Å of its measured place."], "notes_on_the_results": {"notes": ["Relaxed Rh₂S₃: space group Pbcn, 20 atoms in the primitive cell, 16.17 Å³ per atom, 6.20 g/cm³", "Neighbours: Rh has 6 S at 2.34 to 2.44 Å [RhS₆ octahedron, angles 79 to 109°]. S1 has 4 Rh (2 at 2.34 and 2 at 2.44 Å). S2 has 4 Rh (1 at 2.37, 2 at 2.41 and 1 at 2.43 Å). The shortest Rh–Rh distance is 3.27 Å.", "Formation energy: −0.397 eV per atom, from fcc Rh (space group Fm-3m) and orthorhombic S₈ (space group Fddd).", "Magnetism: no moments survive from a start with parallel spins.", "Band gap (revPBE): 0.19 eV, direct, at Γ."]}, "run_times": {"this_calculation": ["revPBE single point, 5 runs (20 atoms): from 4 s (36 k-points, light settings) to 14 s (192 k-points) on 4 vCPUs (AMD EPYC), summing to 44 s.", "revPBE relaxation (20 atoms, 72 k-points, 6 steps): 23 s on 16 vCPUs (Intel Xeon).", "revPBE single point with band energies (20 atoms, 72 k-points, bands at 102 k-points): 19 s on 16 vCPUs (Intel Xeon).", "revPBE single point with band energies (20 atoms, 72 k-points, bands at 11 k-points): 8 s on 4 vCPUs (AMD EPYC).", "Together these used 15 vCPU-minutes."]}}